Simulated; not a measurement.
{"formula": "C7H5N3S2", "space_group": "P2_1/c", "property": "band gap", "method": {"name": "HSE06, without phonons or spin–orbit coupling, but for the values that name the coupling", "program": "dft", "known_error": ""}, "notes": ["HSE06's band edges were sought on its k-mesh, at points where the ground state's bands lie at or near their edges, and where its own levels pointed to a narrower gap. So a place that symmetry doesn't fix is usually taken from those bands, and is only rough.", "Coordinates of k are in the reciprocal axes of the conventional cell."], "values": {"band_gap_eV": 2.81, "gap_type": "indirect", "valence_top_at": "zone-boundary point k = (0.5, 0, 0)", "conduction_bottom_at": "near k = (0.3, 0.04, 0.37)", "least_direct_gap_eV": 2.89, "least_direct_gap_at": "near k = (0.39, 0, 0.33)", "band_gap_with_spin_orbit_eV": 2.81}, "structure": {"cell": {"a": 7.758, "b": 15.943, "c": 6.576, "beta": 103.95}, "sites": [["C", "4e", 0.0189, 0.2384, 0.1307], ["C", "4e", 0.0727, 0.0931, 0.2099], ["C", "4e", 0.1016, 0.5874, 0.2666], ["C", "4e", 0.1334, 0.1706, 0.1574], ["C", "4e", 0.1874, 0.0198, 0.238], ["C", "4e", 0.2058, 0.6589, 0.2972], ["C", "4e", 0.4238, 0.5857, 0.763], ["H", "4e", 0.062, 0.2001, 0.5919], ["H", "4e", 0.1532, 0.5283, 0.2255], ["H", "4e", 0.2379, 0.6743, 0.8303], ["H", "4e", 0.2669, 0.179, 0.137], ["H", "4e", 0.3415, 0.6579, 0.2802], ["N", "4e", 0.1377, 0.5539, 0.7869], ["N", "4e", 0.1476, 0.7332, 0.3482], ["N", "4e", 0.2677, 0.6104, 0.8012], ["S", "4e", 0.401, 0.1456, 0.7325], ["S", "4e", 0.4037, 0.0213, 0.2036]], "relaxed_in": "r²SCAN+rVV10", "starting_structure": "a measured one from the Crystallography Open Database"}, "ground_state": {"method": "r²SCAN+rVV10", "program": "dft", "energy_above_hull_meV_per_atom": 249, "band_gap_eV": 2.13, "magnetic_order": "none"}, "notes_on_the_results": {"notes": ["Spin–orbit coupling doesn't change the gap in r²SCAN on this structure, and so is taken not to change HSE06's."]}, "run_times": {"this_property": ["HSE06 single point with band energies (68 atoms, 12 k-points, bands at 8 k-points): 63 s on 32 vCPUs (Intel Xeon).", "r²SCAN single point, 2 runs (68 atoms): 16 s (12 k-points) and 30 s (60 k-points) on 16 vCPUs (Intel Xeon).", "r²SCAN single point with band energies, 3 runs (68 atoms, 12 k-points): from 11 s (bands at 25 k-points) to 53 s (bands at 47 k-points) on 16 vCPUs, summing to 99 s.", "r²SCAN+SOC single point with band energies (68 atoms, 12 k-points, with a search for the band edges over many further k-points): 19 s on 16 vCPUs (AMD EPYC).", "Together these used 77 vCPU-minutes.", "Of these, the runs added for a study of the band edges with spin–orbit coupling (methods run: r²SCAN, r²SCAN+SOC) used 44 vCPU-minutes.", "A calculation may also rest on runs that weren't added for it."]}}